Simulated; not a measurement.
{"fragment": "Ir(CH2CHCH2)(CO)2", "formula": "IrC5H5O2", "face": "Ir(211)", "about": "Part of a network of reactions for the thermal atomic layer deposition of Ir on itself. The slab was cut from the crystal at rev-vdW-DF2's lattice (a = 3.859 Å), and is 8.5 Å thick, with its lowest 50% of atoms held. It has (111) terraces three atoms wide, between (100) steps. In rev-vdW-DF2's tests of this slab with Cl, CO and an adatom, a finer k-mesh than the energies' moved an energy of adsorption by up to 0.008 eV (0.4%), a wider cell (where the site was the same) by 0.009 eV (0.5%), and more held layers by 0.02 eV (1.2%), where the percentages are of those energies' mean size.", "method": "Plane-wave PAW DFT. rev-vdW-DF2 made the structures and vibrations, from starts that learned potentials proposed, and r²SCAN+rVV10, optB88-vdW and RPBE are single points on those structures. optB88-vdW is close kin to rev-vdW-DF2, so their agreement shows little, and RPBE has no dispersion, so it binds large fragments too weakly. A star marks what is adsorbed. Each fragment is alone in its cell on a clean face, where a film that grows is crowded and rough. Energies are electronic, with no zero-point energy unless they say so. The slab is Ir72, with its lowest 36 atoms held, in a cell of 1.09 nm² by 25 Å, with a dipole correction. Its k-mesh is 2×2 shifted for structures and 3×3 shifted for energies, which are extrapolated from a Gaussian smearing of 0.2 eV. Each energy had a search for lower electronic states. rev-vdW-DF2's also tested for a magnet, and the other methods have spin only where it found one. Free molecules and solids were relaxed in rev-vdW-DF2 too, in cells and meshes of their own, and each method has one cutoff for them and the slab. Atoms count as bonded within 1.22 times the sum of their covalent radii plus 0.1 Å, and hollows of different stacking aren't told apart. Wavenumbers are with the slab held still, so by the reduced mass the stretch of a bond to one of its atoms is too low, by up to about half where that atom is much the lighter.", "search": "The learned potential PET-MAD relaxed 112 starts, which were made by docking it at random sites. It then tried 96 changes to the lowest. Another learned potential relaxed 144 more starts. DFT relaxed 5 of the proposed structures.", "known_errors": ["Against 9 binding energies of H, O and small molecules on Ru, Rh and Ir, derived from measurements, the mean absolute error was 0.33 eV (29% of the mean size) in rev-vdW-DF2, 0.49 (43%) in r²SCAN+rVV10, 0.33 (29%) in optB88-vdW and 0.29 (25%) in RPBE. In rev-vdW-DF2, all of them were too strong. RPBE's error is mostly that of NH₃ and two alkanes, which it binds too weakly or not at all. In rev-vdW-DF2, 7 differences between them of over 0.2 eV (0.61 on average) were 25% off, and 100% had the right sign. So rev-vdW-DF2 missed our pass mark (0.2 eV and 25%, with differences under 50% off and 85% right in sign). Trends between faces are barely tested. No measured case had a halogen, a precursor or a large ligand, or was on Mo or a compound.", "In all 26 whole reactions that were checked against tabulated enthalpies (of metal halides, carbonyls and RuO₄), all four methods put the way from the gaseous precursor to the film too far uphill, by a mean 1.6 to 1.9 eV a molecule (47% to 57% of the mean size). Their spread doesn't show this error, and how it's shared among the steps is unknown.", "A random 75 early fragments were searched again, about three times as hard and from another seed. In rev-vdW-DF2 that found a state over 0.1 eV lower (3% of a mean formation energy) in 6 of them, by at most 0.8 eV. The larger ones among them had had about 50 to 65 starts on PET-MAD, where later ones have 112."], "first_starts_that_became_something_else_on_PET-MAD": {"Ir(CH2CHCH2)(CO)* + CO*": 27, "Ir(CH2CCH2)(CO)2* + H*": 2, "Ir(CH2CHCH2)* + 2 CO*": 2, "Ir(CH2CHCH)(CO)2* + H*": 1}, "formation_energy_eV": {"reaction": "Ir(solid) + 5 CH4(g) + 2 H2O(g) → Ir(CH2CHCH2)(CO)2* + 9.5 H2(g)", "rev-vdW-DF2": 2.99, "r²SCAN+rVV10": 3.32, "optB88-vdW": 2.88, "RPBE": 4.88, "range": "2.00 eV, 57% of their mean size (0.44 eV without RPBE)", "signs": "agree"}, "in_rev-vdW-DF2": {"bonded": "Ir to 5 Ir; C to 1 Ir (×3)", "bonds_to_the_slab_Å": {"Ir1–Ir(s)": [2.73, 2.75, 2.78, 2.79, 2.84], "C2–Ir(s)": [2.09], "C5–Ir(s)": [2.2], "C10–Ir(s)": [2.02]}, "own_bonds_Å": {"C2–C5": 1.48, "Ir1–C7": 2.14, "C5–C7": 1.48, "Ir1–C10": 2.04, "C10–O11": 1.18, "Ir1–C12": 1.86, "C12–O13": 1.16}, "bader_charge_e": -0.16, "bader_charges_e": {"Ir1": 0.38, "C2": -0.13, "C5": -0.09, "C7": -0.09, "C10": 0.8, "O11": -1.07, "C12": 0.95, "O13": -1.1}, "work_function_eV": {"clean": 5.53, "with_it": 5.41}, "d_band_centre_of_the_bonded_atoms_when_clean_eV": -2.07, "largest_move_of_a_slab_atom_Å": 0.11, "wavenumbers_cm-1": "33 57 75 85 88 99 114 121 203 218 337 345 378 394 413 485 490 499 515 580 639 731 850 919 969 1029 1077 1097 1170 1286 1375 1403 1788 1976 2912 2927 2942 3005 3009", "poses_and_their_eV_above_it_on_the_structures_mesh": [["Ir to 5 Ir; C to 1 Ir (×3)", 0.0], ["Ir to 5 Ir; C to 1 Ir (×3)", 0.17], ["Ir to 5 Ir; C to 1 Ir (×3)", 0.25], ["Ir to 5 Ir; C to 2 Ir; H to 1 Ir; C to 1 Ir (×2)", 0.26]], "structure_Å": "Ir1 0.00 0.00 0.98; C2 -3.93 1.10 1.96; H3 -4.78 0.75 2.58; H4 -3.72 2.16 2.12; C5 -2.74 0.22 2.03; H6 -2.92 -0.73 2.57; C7 -1.43 0.84 2.33; H8 -1.43 1.93 2.17; H9 -1.09 0.61 3.36; C10 -0.01 -1.82 1.91; O11 0.17 -2.24 3.00; C12 1.34 0.63 2.12; O13 2.10 0.96 2.92; Ir(s) -1.10 0.96 -1.35; Ir(s) 1.04 -0.80 -1.42; Ir(s) 1.36 1.79 -0.67; Ir(s) -0.42 -2.61 0.09; Ir(s) -2.58 -0.80 0.09; Ir(s) -4.70 0.84 0.03"}, "run_times": ["a search for a fragment's poses with the learned potential PET-MAD (85 atoms): 1,068 s on 16 vCPUs (AMD EPYC).", "relaxations with a learned potential, and not DFT (85 atoms): 35 s on one shared H100.", "rev-vdW-DF2 relaxation of a slab, 6 runs (72 to 85 atoms): 37 to 789 s each on 16 vCPUs (AMD EPYC, Intel Xeon).", "rev-vdW-DF2 single point on a slab, with a search for lower electronic states, 3 runs (72 to 85 atoms): 23 to 351 s each on 16 vCPUs (AMD EPYC).", "r²SCAN+rVV10 single point on a slab, with a search for lower electronic states, 2 runs (72 to 85 atoms): 120 to 234 s each on 16 vCPUs (AMD EPYC).", "optB88-vdW single point on a slab, with a search for lower electronic states, 2 runs (72 to 85 atoms): 48 to 100 s each on 16 vCPUs (AMD EPYC, Intel Xeon).", "RPBE single point on a slab, with a search for lower electronic states, 2 runs (72 to 85 atoms): 37 to 89 s each on 16 vCPUs (AMD EPYC).", "rev-vdW-DF2 force constants of an adsorbate by finite differences in the DFT code, 3 runs (85 atoms): 631 to 1,683 s each on 16 vCPUs (AMD EPYC, Intel Xeon)."]}